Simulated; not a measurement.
{"formula": "PdPt6Cu", "space_group": "Fm-3m", "property": "relaxed structure and formation energy", "method": {"name": "r²SCAN", "program": "dft", "known_error": "On alloys and other crystals with few anions or none in our tests, it missed measured formation enthalpies by 0.05 eV per atom and volumes by 1.5% on average. Its competing phases and elements may have used any of our builds. Put on one zero, their energies agreed within 0.13 meV per atom in nine of ten, but about one magnetic run in fifty ended in another state."}, "notes": ["A learned potential took the relaxation's first steps, and DFT finished it. No distortion of lower symmetry was looked for, except any that an order of spins or orbitals brings, so the crystal may be unstable against one.", "The values with spin–orbit coupling rest on a further run, with no atom moved. All the others leave it out.", "The hull is built from a list of measured and predicted phases of these elements, in the same method. Most of those were relaxed by a learned potential and then loosely by DFT, which in a few left the potential's cell as it was.", "In our tests the cohesive energies of 22 transition metals missed by 0.4 eV per atom on average, and a compound carries its elements' errors in proportion.", "The states at the Fermi level are averaged over about 0.1 eV.", "The formation energy is relative to fcc Pd (ferromagnetic in r²SCAN, unlike the real metal; the moments lower that metal by about 10 meV per Pd atom), fcc Pt and fcc Cu.", "Our list of phases has no other structure of this formula, so none was compared."], "values": {"formation_energy_eV_per_atom": -0.086, "energy_above_hull_meV_per_atom": 3, "cohesive_energy_eV_per_atom": 5.35, "band_gap_eV": 0.0, "states_at_fermi_level_per_eV_per_atom": 1.17, "unenhanced_sommerfeld_coefficient_mJ_per_K2_per_mol_of_atoms": 2.77, "density_g_per_cm3": 18.82, "volume_Å3_per_atom": 14.79, "magnetic_order": "none", "formation_energy_with_spin_orbit_eV_per_atom": -0.081, "band_gap_with_spin_orbit_eV": 0.0, "states_at_fermi_level_with_spin_orbit_per_eV_per_atom": 1.16, "dimensions_of_bonding": 3, "is_polar": false, "nearest_neighbours_Å": {"Pd–Pt": 2.76, "Pt–Cu": 2.76}, "neighbours": {"Pd": "12 Pt at 2.76 Å [cuboctahedron]", "Pt": "2 Pd at 2.76 Å, 8 Pt at 2.76 Å and 2 Cu at 2.76 Å [cuboctahedron]", "Cu": "12 Pt at 2.76 Å [cuboctahedron]"}, "shortest_distances_of_other_pairs_Å": {"Pd–Cu": 3.9}, "lowest_mixture_of_other_formulas": [{"formula": "Pt7Cu", "space_group": "Fm-3m", "share_of_atoms": 0.5, "formation_energy_eV_per_atom": -0.082, "structure_is_from": "the Materials Project"}, {"formula": "Pd2Pt5Cu", "space_group": "I4/mmm", "share_of_atoms": 0.5, "formation_energy_eV_per_atom": -0.095, "structure_is_from": "Alexandria"}], "energy_above_that_mixture_meV_per_atom": 3}, "structure": {"cell": {"a": 7.793}, "sites": [["Pd", "4a", 0, 0, 0], ["Pt", "24d", 0, 0.25, 0.25], ["Cu", "4b", 0.5, 0.5, 0.5]], "relaxed_in": "r²SCAN", "before_relaxation": {"source": "a calculated one from the Open Quantum Materials Database", "space_group": "Fm-3m", "cell": {"a": 7.866}, "sites": [["Pd", "4a", 0, 0, 0], ["Pt", "24d", 0, 0.25, 0.25], ["Cu", "4b", 0.5, 0.5, 0.5]]}}, "notes_on_the_results": {"notes": ["The relaxed crystal is itself among the listed phases, one from OQMD.", "No lower state came from starting with parallel or opposed spins."]}, "run_times": {"relaxation_and_ground_state": ["The learned potential PET-MAD, first guess at the structure, which DFT may not use (8 atoms): 18 s on 4 vCPUs (AMD EPYC).", "r²SCAN single point, 12 runs (8 atoms): from 6 s (7×7×7 k-mesh, light settings) to 14 s (7×7×7 k-mesh, spin-polarised, light settings) on 4 vCPUs (AMD EPYC), summing to 1.8 min.", "r²SCAN single point, 3 runs (16 atoms, spin-polarised, light settings): from 14 s to 33 s (both of those: 216 k-points) on 16 vCPUs (AMD EPYC), summing to 61 s.", "r²SCAN relaxation (8 atoms, 7×7×7 k-mesh, 5 steps): 12 s on 4 vCPUs (AMD EPYC).", "r²SCAN single point with band energies (8 atoms, 7×7×7 k-mesh, bands at 72 k-points): 11 s on 4 vCPUs (AMD EPYC).", "r²SCAN single point with density of states (8 atoms, 6×6×6 k-mesh, 12×12×12 k-mesh for the density of states): 11 s on 4 vCPUs (AMD EPYC).", "r²SCAN+SOC single point with density of states (8 atoms, 6×6×6 k-mesh, 12×12×12 k-mesh for the density of states): 14 s on 16 vCPUs (AMD EPYC).", "Together these used 31 vCPU-minutes."]}}